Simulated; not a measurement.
{"formula": "Te", "space_group": "P3_121", "property": "doping limits", "method": {"name": "r²SCAN+rVV10 supercells of the charged native defects, at one k-point, corrected for their size, and set against HSE06's band edges, with the energies of some that come near setting a limit from a larger supercell of 117 atoms", "program": "VASP 6.6.1, with our DFT code for the band edges and the permittivity, and pydefect 0.10.1 for the correction", "known_error": "Where two crystals' limits differed by 0.75 eV or more, the one with the lower value had reached the higher measured carrier density in 26 of 26 p-type pairs, mostly against three oxides, and 36 of 47 n-type ones, and in wide gaps the limits can be too hopeful by 0.7 eV or more."}, "notes": ["A limit is the Fermi level at which the first of these native defects costs nothing, and says nothing of whether a dopant dissolves or is shallow.", "The remaining notes are on the crystal's structure and ground state.", "The ground state's two gaps alone don't show whether spin–orbit coupling has inverted the bands.", "With spin–orbit coupling a gap in r²SCAN+rVV10 is usually too narrow, unless the bands are inverted, so it needn't be nearer the real one than the gap without."], "caution": "Some of these results are doubtful; see the notes after them.", "values": {"host_band_gap_eV": 0.6, "p_type_limit_above_valence_band_eV": -0.62, "n_type_limit_below_conduction_band_eV": -0.13, "growth_for_these_limits": "that of the element itself"}, "structure": {"cell": {"a": 4.466, "c": 5.949}, "sites": [["Te", "3a", 0.2649, 0, "1/3"]], "relaxed_in": "r²SCAN+rVV10", "starting_structure": "a measured one from the Crystallography Open Database"}, "ground_state": {"method": "r²SCAN+rVV10", "program": "our DFT code", "energy_above_hull_meV_per_atom": 0, "magnetic_order": "none"}, "notes_on_the_results": {"notes": ["The limits are from vacancies of Te; interstitial Te. Net charges are in brackets, with any spin. The elements' usual charges are no guide here, so each is taken with its electrons paired at growing charges of both signs, up to one that is too great for it, and beyond 4 only as far as its ions' full charges lead. Unpaired electrons are tried where one of those states has a level for them. A listed state needn't be the defect's stable one anywhere in the gap, and at a high charge may include carriers that the host traps beside it. A defect that rebuilds its bonds in a way that wasn't calculated may cost less, which would make a limit too hopeful. The supercell has 54 atoms, and its images lie 13.4 Å apart. There, at one mean-value k-point, away from Γ, VASP relaxed 21 defect structures with PBEsol, and then, with r²SCAN+rVV10, each defect's best at each charge that it held. A relaxation stops, often at its first step in the second functional, once it is predicted to gain under 4 meV more in the first or 8 meV in the second, and that gain is counted. One that runs out of steps may have up to 50 meV left. The size correction (after Kumagai and Oba) uses a static permittivity of 38 to 54 by axis. Across a direct gap of only 0.34 eV that permittivity may be too large, and so the correction too small.", "Aligned by the mean electrostatic potential, HSE06's valence-band top lies 0.18 eV below r²SCAN+rVV10's, and its conduction-band bottom 0.15 eV above r²SCAN+rVV10's, whose gap is 0.28 eV with the supercell's settings. These values leave out spin–orbit coupling, which narrows the ground state's gap by 0.18 eV.", "With r²SCAN+rVV10, VASP also relaxed the defects that come within 0.2 eV of setting a limit in a larger supercell, of 117 atoms whose images lie 17.2 Å apart, and corrected them likewise. That changed their energies by −0.07 eV for interstitial Te (4+), −0.05 eV for interstitial Te (3+, spin 1/2), −0.13 eV for the Te vacancy (2+), −0.12 eV for the Te vacancy (2−) and −0.38 eV for the Te vacancy (4−). The results include those changes, while the structures and the other defects' energies are the first cell's. The first cell alone gave a p-type limit of −0.64 eV and an n-type limit of −0.22 eV. In our tests, doubling the cell once more moved such defects' pinning levels by 0.03 eV on average, either way, and by 0.16 at most.", "p-type limit: −0.62 eV, counted from the valence-band top into the gap, and so inside the band. Only with the Fermi level there would interstitial Te (4+) cost nothing. This is with a chemical potential, counted from the element at 0 K, of 0.00 eV for Te.", "In that growth, with the Fermi level at the valence-band top, the formation energies, in the order in which the donors would pin it, are 2.49 eV for interstitial Te (4+), 2.06 eV for interstitial Te (3+, spin 1/2), 1.50 eV for the Te vacancy (2+), 1.73 eV for interstitial Te (2+) and 1.46 eV for the Te vacancy (+, spin 1/2). Where a defect costs more at a greater charge, by these energies it never takes that charge with the Fermi level in the gap. Interstitial Te (4+) has 4 Te at 2.71 to 3.15 Å, and one Te atom has moved 0.9 Å away from it.", "n-type limit: −0.13 eV, counted from the conduction-band bottom into the gap, and so inside the band. Only with the Fermi level there would the Te vacancy (4−) cost nothing. By HSE06's edges that is too near the edge to tell whether n-type doping is hindered. This is in the same growth.", "In that growth, with the Fermi level at the conduction-band bottom, the formation energies, in the order in which the acceptors would pin it, are 0.51 eV for the Te vacancy (4−) and 0.32 eV for the Te vacancy (2−). Where a defect costs more at a greater charge, by these energies it never takes that charge with the Fermi level in the gap. Around the Te vacancy (4−), its 2 nearest Te (at first 2.85 Å away) move about 0.2 Å inwards.", "The Te vacancy (4+) and the Te vacancy (3+) are left out, since each doesn't hold that charge here, and takes electrons from the valence band or from distant atoms. Interstitial Te (2−) and interstitial Te (−) are left out, since each doesn't hold that charge here, and gives electrons to the conduction band or to distant atoms. Whether a defect holds a charge was tested only in PBEsol or r²SCAN, so a state that is left out might be held with the Fermi level between r²SCAN's band edge and HSE06's. Both limits lie beyond r²SCAN's own band edges, so such a state could pin the Fermi level sooner. A hole or an electron in a wide orbital that is made of a band's own states is taken to move with that band's edge from r²SCAN to HSE06. The formation energies above include that change, which is 0.36 eV for the Te vacancy (2+), 0.18 eV for the Te vacancy (+, spin 1/2), 0.36 eV for interstitial Te (4+) and 0.18 eV for interstitial Te (3+, spin 1/2).", "The remaining notes are on the crystal's structure and ground state.", "Learned potentials relaxed some other structures of this formula and put them higher, and DFT didn't calculate them, so one may still be lower.", "In r²SCAN+rVV10, a gap as narrow as this crystal's is often half the real one, or less."]}, "run_times": {"this_property": ["Our DFT code, r²SCAN single point, 2 runs (3 atoms): 4 s (100 k-points) and 4 s (525 k-points) on 4 vCPUs.", "Our DFT code, r²SCAN single point with band energies, 5 runs (3 atoms): from 6 s (288 k-points, bands at 14 k-points) to 12 s (288 k-points, bands at 132 k-points) on 4 vCPUs, summing to 43 s.", "Our DFT code, HSE06 single point with band energies (3 atoms, 144 k-points, bands at 3 k-points): 27 s on 16 vCPUs (AMD EPYC).", "Our DFT code, r²SCAN DFPT Γ-point phonons, permittivity and Born charges with their ground state (3 atoms, 525 k-points, 972-point k-mesh for the density and further k-points of its own for the field's response): 2.9 min on 4 vCPUs (Intel Xeon Platinum 8259CL).", "pydefect, finite-size charge corrections, 33 runs: 2 to 4 s each on 4 vCPUs (AMD EPYC), summing to 71 s.", "Its runs, timed or not, include those on the perfect crystal, and any on an element, but not those behind its hull of competing phases."]}}